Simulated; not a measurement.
{"formula": "La4AuBr5", "space_group": "C2/m", "property": "band gap", "method": {"name": "HSE06, without phonons or spin–orbit coupling, but for the values that name the coupling", "program": "dft", "known_error": "In our tests HSE06 closed several narrow gaps, of up to 0.3 eV, and an optical one of 0.75 eV. A zero can also be false where the real crystal has a lower symmetry."}, "notes": ["The calculation keeps the crystal's symmetry, so it could miss a gap that needs orbitals or charges to order, or atoms to pair."], "structure": {"cell": {"a": 18.788, "b": 4.182, "c": 8.827, "beta": 105.58}, "sites": [["La", "4i", 0.1677, 0, 0.0732], ["La", "4i", 0.4887, 0, 0.7613], ["Au", "2a", 0, 0, 0], ["Br", "2c", 0, 0, 0.5], ["Br", "4i", 0.3201, 0, 0.6652], ["Br", "4i", 0.3392, 0, 0.1925]], "relaxed_in": "r²SCAN+rVV10", "starting_structure": "a calculated one from the Alexandria database"}, "values": {"band_gap_eV": 0.0, "band_gap_with_spin_orbit_eV": 0.0}, "ground_state": {"method": "r²SCAN+rVV10", "program": "dft", "energy_above_hull_meV_per_atom": 33, "band_gap_eV": 0.0, "band_gap_with_spin_orbit_eV": 0.0, "magnetic_order": "none"}, "notes_on_the_results": {"notes": ["When HSE06 is made self-consistent with spin–orbit coupling, there is still no gap."]}, "run_times": {"this_property": ["HSE06 single point with band energies (10 atoms, 60 k-points, bands at 11 k-points): 60 s on 16 vCPUs (Intel Xeon Platinum 8259CL).", "r²SCAN+SOC single point with band energies (10 atoms, 96 k-points, with a search for the band edges over many further k-points): 37 s on 16 vCPUs (AMD EPYC).", "HSE06+SOC single point with band energies (10 atoms, 60 k-points, bands at 3 k-points): 6.4 min on 32 vCPUs (Intel Xeon).", "r²SCAN single point (10 atoms, 36 k-points): 12 s on 4 vCPUs (Intel Xeon 6975P-C).", "r²SCAN single point (10 atoms, 288 k-points): 30 s on 16 vCPUs (Intel Xeon).", "r²SCAN single point with band energies (10 atoms, 160 k-points, bands at 204 k-points): 11 s on 16 vCPUs (AMD EPYC).", "Together these used 4.1 vCPU-hours."]}}